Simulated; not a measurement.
{"formula": "C4H16Ga2MnN4S4", "space_group": "C2/c", "property": "electric field gradients and quadrupole couplings", "method": {"name": "r²SCAN+rVV10", "program": "dft", "known_error": "In our tests on 74 crystals, none a known magnet or with a U, 83 quadrupole couplings lay typically 10% from the measured ones, but small ones can be far off, and in four salts with nearly degenerate d orbitals Fe's Mössbauer splittings were mostly 1.6 to 3 times too large."}, "notes": ["The gradients are for atoms at rest. Vzz is the tensor's principal value of largest size. A coupling is the size of eQVzz/h, for the isotope's tabulated quadrupole moment Q (Stone, IAEA, INDC(NDS)-0833, 2021). A site's number counts its element's sites in the structure's order.", "The gradients are those of the magnetic state, whose order, uneven filling of the orbitals or slight distortion can give a site a gradient or an asymmetry that the structure's symmetry forbids. Where it makes a site's atoms differ, the largest is given. An NQR line leaves out the hyperfine field of that order, which would split it.", "Our tests had no ²H, and no ¹⁴N in a molecule. Where water or a CH₃, NH₃ or NH₄ group turns, a measured coupling is an average, and can be far smaller.", "The remaining notes are on the crystal's structure and ground state.", "Without a U, the gap in r²SCAN+rVV10 of a compound with moments on an open d shell can be several times too narrow.", "r²SCAN+rVV10 can choose the wrong magnetic order, or give one to a crystal that really has none."], "caution": "Some of these results are doubtful; see the notes after them.", "values": {"sites": {"N1": {"Vzz_1e21_V_per_m2": -7.39, "asymmetry": 0.27, "isotope": "14N", "quadrupole_coupling_size_MHz": 3.65, "highest_NQR_line_MHz": 2.99}, "N2": {"Vzz_1e21_V_per_m2": -7.38, "asymmetry": 0.26, "isotope": "14N", "quadrupole_coupling_size_MHz": 3.65, "highest_NQR_line_MHz": 2.97}, "H1": {"Vzz_1e21_V_per_m2": 2.66, "asymmetry": 0.04, "isotope": "2H", "quadrupole_coupling_size_MHz": 0.184, "highest_NQR_line_MHz": 0.14}, "H2": {"Vzz_1e21_V_per_m2": 2.66, "asymmetry": 0.04, "isotope": "2H", "quadrupole_coupling_size_MHz": 0.184, "highest_NQR_line_MHz": 0.14}, "H3": {"Vzz_1e21_V_per_m2": 3.4, "asymmetry": 0.12, "isotope": "2H", "quadrupole_coupling_size_MHz": 0.235, "highest_NQR_line_MHz": 0.184}, "H4": {"Vzz_1e21_V_per_m2": 3.55, "asymmetry": 0.12, "isotope": "2H", "quadrupole_coupling_size_MHz": 0.245, "highest_NQR_line_MHz": 0.191}, "H5": {"Vzz_1e21_V_per_m2": 2.69, "asymmetry": 0.04, "isotope": "2H", "quadrupole_coupling_size_MHz": 0.186, "highest_NQR_line_MHz": 0.141}, "H6": {"Vzz_1e21_V_per_m2": 3.39, "asymmetry": 0.13, "isotope": "2H", "quadrupole_coupling_size_MHz": 0.234, "highest_NQR_line_MHz": 0.183}, "H7": {"Vzz_1e21_V_per_m2": 3.43, "asymmetry": 0.11, "isotope": "2H", "quadrupole_coupling_size_MHz": 0.237, "highest_NQR_line_MHz": 0.185}, "H8": {"Vzz_1e21_V_per_m2": 2.67, "asymmetry": 0.04, "isotope": "2H", "quadrupole_coupling_size_MHz": 0.184, "highest_NQR_line_MHz": 0.14}, "Mn": {"Vzz_1e21_V_per_m2": 6.39, "asymmetry": 0.6, "isotope": "55Mn", "quadrupole_coupling_size_MHz": 51.0, "highest_NQR_line_MHz": 14.4}, "Ga": {"Vzz_1e21_V_per_m2": -2.32, "asymmetry": 0.94, "Vzz_axis": "at 36° to its shortest bond (to S)", "isotope": "69Ga", "quadrupole_coupling_size_MHz": 9.59, "highest_NQR_line_MHz": 5.45}, "C1": {"Vzz_1e21_V_per_m2": 2.74, "asymmetry": 0.29}, "C2": {"Vzz_1e21_V_per_m2": 2.65, "asymmetry": 0.18}, "S1": {"Vzz_1e21_V_per_m2": -9.38, "asymmetry": 0.67, "isotope": "33S", "quadrupole_coupling_size_MHz": 15.7, "highest_NQR_line_MHz": 8.43}, "S2": {"Vzz_1e21_V_per_m2": -9.58, "asymmetry": 0.5, "isotope": "33S", "quadrupole_coupling_size_MHz": 16.1, "highest_NQR_line_MHz": 8.36}, "S3": {"Vzz_1e21_V_per_m2": -9.03, "asymmetry": 0.45, "isotope": "33S", "quadrupole_coupling_size_MHz": 15.1, "highest_NQR_line_MHz": 7.83}}}, "structure": {"cell": {"a": 14.057, "b": 7.795, "c": 12.067, "beta": 100.11}, "sites": [["N", "8f", 0.1406, 0.0401, 0.9545], ["N", "8f", 0.2408, 0.1438, 0.1708], ["H", "8f", 0.0595, 0.0741, 0.0823], ["H", "8f", 0.0755, 0.145, 0.5491], ["H", "8f", 0.0825, 0.079, 0.8972], ["H", "8f", 0.1702, 0.06, 0.4184], ["H", "8f", 0.1728, 0.0762, 0.7292], ["H", "8f", 0.1937, 0.3607, 0.7772], ["H", "8f", 0.1965, 0.2194, 0.2084], ["H", "8f", 0.2512, 0.1159, 0.6313], ["Mn", "4c", 0.25, 0.25, 0], ["Ga", "8f", 0.0007, 0.4873, 0.3738], ["C", "8f", 0.1105, 0.0193, 0.5592], ["C", "8f", 0.1969, 0.0279, 0.6537], ["S", "4e", 0, 0.266, 0.25], ["S", "4e", 0, 0.7083, 0.25], ["S", "8f", 0.1241, 0.4972, 0.0259]], "relaxed_in": "r²SCAN+rVV10", "starting_structure": "a measured one from the Crystallography Open Database"}, "ground_state": {"method": "r²SCAN+rVV10", "program": "dft", "energy_above_hull_meV_per_atom": 69, "magnetic_order": "antiferromagnetic"}, "notes_on_the_results": {"notes": ["By Löwdin's projections, Ga's p orbital along the axis of Vzz holds 0.53 electrons, and the two across it 0.58 each on average. These counts move charge from anions to cations, so they compare only between sites with like neighbours, and to about 0.03 electron. In our tests an imbalance of under 0.2 electron followed the gradient poorly.", "Where the asymmetry is near 1, Vzz's sign and axis say little.", "The remaining notes are on the crystal's structure and ground state.", "The spins lie 7.2 Å or more apart and hardly couple, so they would be paramagnetic at all but the lowest temperatures."]}, "run_times": {"this_property": ["r²SCAN+rVV10 single point with electric field gradients (124 atoms, 32 k-points, spin-polarised): 3.2 min on 16 vCPUs (AMD EPYC).", "r²SCAN+rVV10 single point (124 atoms, 32 k-points, spin-polarised): 4.2 min on 16 vCPUs (AMD EPYC).", "Together these used 2.0 vCPU-hours."]}}